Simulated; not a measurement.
{"material": "amorphous TiO₂", "defect": "interstitial F", "method": "These results are calculated by density functional theory, in the hybrid HSE06 unless a key names another functional. The film is modelled by 6 periodic cells, with no surface, which were chosen from 8 for a low energy and a wide gap. First the learned potential PET-MAD-S 1.6 quenched them from the melt at about 50 K/ps, with springs to keep hot anions from pairing. r²SCAN then aged each by keeping whichever of over 100 local disturbances lowered it, and r²SCAN+rVV10 relaxed it to zero stress. Plain r²SCAN then relaxed its atoms once more. Each site is a random hollow of a cell. The film only relaxes about the defect, and isn't melted or annealed with it, so an impurity that was there during growth may be bonded otherwise. The search can move the defect by a bond or more, and to another place at each charge. Our plane-wave PAW DFT code relaxed each charge at fixed volume and spin, first in r²SCAN (500 eV) from distorted starts and from the neighbouring charges' structures, and then in HSE06 (450 eV) from the best of those, at Γ. Spin–orbit coupling and zero-point motion are left out. Charged cells have Kumagai and Oba's correction, and vertical levels that of Gake et al., both in our own code, with the film's dielectric constants from perturbation theory in r²SCAN, at Γ in one to three of its cells.", "known_error": "In our tests, mostly on vacancies, H and main-group guests in oxides and nitrides, a site's thermodynamic level in HSE06 moved by 0.05 eV in VASP at the same structures (root mean square), by 0.2 in a cell four times as large, and by 0.2 with 60% more starts, which moved a mean of six sites by 0.1. Most hardly moved, and a few by 1 eV or more. Those starts moved HSE06's vertical levels by 0.4 eV, and formation energies in both HSE06 and r²SCAN by 0.2, apart from two sites in Si₃N₄. Where we compared them, HSE06's gaps of such cells lay from about 1.5 eV under measured ones (SiO₂ and AlN) to about 1 over (Nb₂O₅), so whether a level near an edge is in a real film's gap isn't settled.", "check_against_measurements": "In HSE06, eleven vertical levels in amorphous oxides were 0.9 eV from measured absorption, photoemission and detrapping energies (root mean square), which misses our bar of 0.6, though an absorption also has the attraction that these leave out. The error in a change was 1.2 eV, against 2.1 for predicting none. HSE06's thermodynamic levels in two silicate glasses failed against redox potentials in melts: under 80% of pairs were in order, and changes were worse than predicting none. A melt compensates each charge and these cells don't, and the errors follow the defect's charge, by about 1 eV for each unit.", "definitions": "A level is the Fermi level at which two relaxed charges are equal in energy, whatever barrier lies between them. A vertical level keeps the atoms of its first charge, and has no attraction between electron and hole. Each method's edges are its own highest filled and lowest empty levels of the same cell with nothing added. They can be tail states, and they and the film's own traps can lie on the miscoordinated atoms that a fast quench leaves. U is the level at which a charge gains an electron less that at which it loses one. It is given only at sites where every carrier is on or beside the defect, so its mean needn't be the difference of the mean levels. A carrier counts as spread if under about half of it lies in a sphere of 15 atoms' volume. So small a cell can't hold a shallow, hydrogen-like state. A state with no unpaired electron is spin-restricted. Each method has its own state of each charge, which is the lowest that it found, except that one with a spread carrier has to be 0.7 eV lower to count, and one with a carrier trapped elsewhere 0.5 eV. Charges that weren't tried can be lower, as the film itself can trap further carriers. A bond is any contact within 0.45 Å of the covalent radii's sum that no third atom bridges at over 80°. Formation energies have the Fermi level at the method's own valence edge, and exchange atoms with F₂ molecules. They leave out what the glass itself gained, where undoing the defect shows a gain. An atom's spin or share is that in its Voronoi cell.", "charges_tried": ["0", "−1"], "site": "1 of 6", "place_angstrom": [6.36, 8.68, 9.46], "the_host_cells_atoms_by_number_of_bonds_in_r2scan": {"O": {"2": 14, "3": 55, "4": 3}, "Ti": {"4": 1, "5": 11, "6": 22, "7": 2}}, "structure_before_relaxing_made_from_the_r2scan_host": {"lattice_angstrom": [[10.664, 0.099, 0.021], [0.099, 10.546, 0.112], [0.021, 0.118, 11.075]], "positions_angstrom": {"O1": [8.8, 3.4, 10.56], "O2": [9.72, 7.33, 10.16], "O3": [4.75, 6.49, 8.78], "O4": [3.1, 1.81, 10.62], "O5": [5.94, 9.86, 2.09], "O6": [5.13, 2.06, 8.07], "O7": [6.82, 10.5, 8.27], "O8": [3.29, 4.92, 2.75], "O9": [7.16, 10.32, 5.16], "O10": [10.29, 5.09, 1.02], "O11": [1.79, 2.48, 8.04], "O12": [2.86, 7.14, 7.31], "O13": [4.77, 0.85, 5.67], "O14": [10.26, 10.37, 5.11], "O15": [7.7, 7.9, 4.35], "O16": [4.46, 7.49, 2.28], "O17": [3.17, 9.18, 0.49], "O18": [6.52, 1.99, 11.0], "O19": [8.03, 10.03, 11.21], "O20": [10.56, 7.24, 7.83], "O21": [1.97, 7.42, 9.89], "O22": [2.68, 9.36, 2.98], "O23": [3.44, 0.05, 8.22], "O24": [3.84, 6.53, 4.94], "O25": [1.55, 10.35, 9.68], "O26": [4.18, 1.03, 3.21], "O27": [5.15, 9.0, 4.48], "O28": [8.65, 10.0, 3.05], "O29": [1.54, 6.83, 1.8], "O30": [9.84, 3.79, 7.91], "O31": [1.67, 1.27, 3.7], "O32": [7.6, 3.96, 4.65], "O33": [9.68, 2.14, 3.57], "O34": [9.09, 7.87, 1.73], "O35": [2.23, 4.7, 11.14], "O36": [9.08, 6.11, 3.54], "O37": [8.79, 5.57, 6.03], "O38": [9.51, 9.46, 8.94], "O39": [1.17, 9.17, 7.6], "O40": [0.3, 9.16, 2.86], "O41": [4.83, 3.27, 4.34], "O42": [8.1, 3.45, 1.87], "O43": [4.47, 4.78, 6.66], "O44": [0.3, 9.07, 0.34], "O45": [8.47, 1.62, 6.17], "O46": [6.2, 7.94, 11.08], "O47": [2.41, 3.32, 5.16], "O48": [3.74, 4.14, 9.2], "O49": [6.92, 1.63, 3.42], "O50": [5.19, 10.28, 10.47], "O51": [0.47, 2.68, 10.43], "O52": [5.61, 3.86, 1.54], "O53": [7.49, 5.64, 0.33], "O54": [6.21, 4.44, 9.73], "O55": [10.56, 7.53, 4.98], "O56": [2.18, 8.62, 5.2], "O57": [6.32, 6.72, 5.97], "O58": [9.71, 1.13, 1.04], "O59": [5.24, 8.75, 7.02], "O60": [1.5, 4.92, 8.7], "O61": [6.12, 5.5, 3.34], "O62": [4.41, 6.05, 11.19], "O63": [0.78, 4.79, 3.56], "O64": [0.85, 3.05, 1.94], "O65": [8.29, 8.88, 6.92], "O66": [8.31, 1.38, 9.09], "O67": [10.45, 3.67, 5.52], "O68": [1.2, 5.61, 6.14], "O69": [10.38, 1.09, 7.86], "O70": [7.39, 6.85, 8.74], "O71": [2.15, 0.57, 5.9], "O72": [7.06, 3.81, 7.34], "Ti73": [9.82, 2.92, 1.1], "Ti74": [3.1, 5.91, 9.79], "Ti75": [6.64, 3.42, 3.13], "Ti76": [5.33, 3.8, 8.12], "Ti77": [3.32, 10.65, 10.24], "Ti78": [4.73, 5.55, 1.94], "Ti79": [8.93, 7.76, 8.34], "Ti80": [7.44, 5.97, 4.61], "Ti81": [0.98, 4.05, 7.27], "Ti82": [3.41, 1.68, 4.71], "Ti83": [3.72, 8.1, 3.95], "Ti84": [9.38, 8.11, 3.58], "Ti85": [5.81, 10.7, 3.7], "Ti86": [1.64, 8.59, 1.57], "Ti87": [0.62, 2.85, 3.87], "Ti88": [0.65, 8.61, 9.5], "Ti89": [4.6, 6.89, 6.95], "Ti90": [1.29, 10.05, 4.34], "Ti91": [9.83, 2.5, 9.2], "Ti92": [6.24, 6.41, 10.04], "Ti93": [1.54, 0.41, 7.6], "Ti94": [1.39, 4.95, 1.73], "Ti95": [1.28, 7.54, 6.52], "Ti96": [9.12, 6.42, 0.58], "Ti97": [3.77, 4.58, 4.9], "Ti98": [5.05, 0.29, 7.38], "Ti99": [10.35, 5.62, 4.93], "Ti100": [9.4, 9.91, 1.3], "Ti101": [5.06, 8.83, 0.93], "Ti102": [8.68, 0.77, 4.37], "Ti103": [2.23, 3.2, 9.84], "Ti104": [8.46, 3.6, 6.33], "Ti105": [6.75, 8.65, 5.86], "Ti106": [7.0, 3.58, 0.18], "Ti107": [6.84, 0.49, 10.09], "Ti108": [8.76, 10.77, 7.73], "F109": [6.36, 8.68, 9.46]}}, "gap_in_hse06_ev": 4.27, "gap_in_r2scan_ev": 3.01, "levels": [{"charges": "0/−1", "above_valence_edge_in_hse06_ev": 1.6, "below_conduction_edge_in_hse06_ev": 2.67, "above_valence_edge_in_r2scan_ev": 0.91, "notes_on_hse06": ["Here a carrier lies mainly on the film's atoms beyond the defect's first neighbours at charge 0, in a trap that the film has anyway or that the defect made."]}], "states_in_hse06": [{"charge": "0", "unpaired_electrons": 1, "carriers": "some trapped elsewhere in the film", "lowest_of_the_charges_tried_at_fermi_levels": "below 1.60 eV", "formation_energy_in_hse06_ev": -0.68, "formation_energy_in_r2scan_ev": -1.17, "bonds_of_the_added_F": "Ti at 1.98, Ti at 2.12 Å", "atoms_with_most_spin": [{"atom": "O62", "spin": 0.75, "from_the_added_atom_angstrom": 4.3, "bonds": "Ti at 1.96, Ti at 2.11 Å"}, {"atom": "O46", "spin": 0.16, "from_the_added_atom_angstrom": 2.6, "bonds": "Ti at 1.82, Ti at 2.05, Ti at 2.23 Å"}, {"atom": "O35", "spin": 0.12, "from_the_added_atom_angstrom": 6.4, "bonds": "Ti at 1.83, Ti at 1.85, Ti at 2.61 Å"}], "other_minima": [{"uncorrected_energy_over_this_in_hse06_ev": 0.59, "unpaired_electrons": 1, "carriers": "on or beside the defect"}], "unpaired_electrons_tried_in_either_method": [1], "starts": {"HSE06": 3, "r²SCAN": 13}, "largest_force_ev_per_angstrom": 0.039, "relaxed_positions_of_atoms_that_moved_over_0.15_angstrom": {"O3": [4.94, 6.47, 8.69], "O5": [5.93, 9.7, 2.08], "O6": [5.02, 2.17, 8.03], "O12": [2.85, 6.94, 7.54], "O16": [4.25, 7.52, 2.38], "O20": [10.43, 7.31, 7.68], "O35": [2.22, 4.53, 11.25], "O46": [5.68, 7.26, 11.44], "O47": [2.5, 3.34, 5.01], "O50": [5.21, 10.11, 10.53], "O52": [5.68, 4.01, 1.46], "O53": [7.69, 5.66, 0.16], "O62": [3.87, 6.01, 11.16], "O65": [8.17, 8.89, 7.02], "O70": [7.78, 6.25, 8.51], "Ti74": [2.93, 6.09, 9.27], "Ti78": [4.76, 5.7, 1.81], "Ti88": [0.61, 8.73, 9.59], "Ti92": [6.55, 6.38, 9.8], "Ti97": [3.83, 4.59, 4.76], "F109": [7.19, 8.25, 9.61]}}, {"charge": "−1", "unpaired_electrons": 0, "lowest_of_the_charges_tried_at_fermi_levels": "above 1.60 eV", "formation_energy_in_hse06_ev": 0.92, "formation_energy_in_r2scan_ev": -0.27, "correction_included_in_hse06_ev": -0.03, "bonds_of_the_added_F": "Ti at 2.01, Ti at 2.05 Å", "unpaired_electrons_tried_in_either_method": [0], "starts": {"HSE06": 1, "r²SCAN": 9}, "largest_force_ev_per_angstrom": 0.044, "relaxed_positions_of_atoms_that_moved_over_0.15_angstrom": {"O3": [4.9, 6.55, 8.79], "O6": [5.0, 2.16, 8.0], "O7": [6.8, 10.67, 8.23], "O46": [6.07, 7.7, 11.35], "O53": [7.62, 5.64, 0.22], "O62": [4.2, 6.06, 11.27], "O70": [7.81, 6.24, 8.61], "Ti92": [6.52, 6.5, 9.86], "F109": [7.17, 8.34, 9.35]}}]}